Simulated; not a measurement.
{"what": "The passage of one In atom through monolayer GaS with no defect.", "series": ["Metals through monolayer GaS with no defect (the metal changes)", "In through openings in monolayer GaS (the opening changes)", "In through sheets with no defect (the sheet changes)"], "method": "Plane-wave PAW DFT in our DFT code, with a smooth cutoff about 360 eV, Gaussian smearing of 0.01 eV, a dipole correction and a search for lower electronic states at each minimum and top. Structures, and every value that names no other method, are from r²SCAN+rVV10 on Γ alone, at its own lattice constant. The values of HSE06+rVV10, rev-vdW-DF2, RPBE are single points at those structures, and not their own minima or saddles. HSE06's rVV10 has our DFT code's own fitted damping. RPBE has no dispersion. Each value under energies includes the change that r²SCAN+rVV10 gave on a Γ-centred 3×3 k-mesh. The periodic cell is neutral, with one guest, and the sheet free-standing, with no substrate, metal film or field. Energies are static, with no zero-point or thermal terms, and with collinear spin and no spin–orbit coupling.", "search": "The learned potential PET-MAD-S 1.6 proposed the structures: it dropped the atom on up to ten spots of each face (or of one, where they're alike) and put it at 16 random places in the sheet, all within 2.7 Å of the cell's middle, and relaxed 7 ways through, of which 3 had their minima relaxed in DFT. The minima and tops given here were then relaxed in r²SCAN+rVV10, with every atom free and the cell fixed, the tops by a climbing elastic band. The atom was also dropped on any of the usual sites that those lacked in r²SCAN+rVV10 itself. The path is the lowest over all those hops, which may be joined through copies by symmetry. Hops that looked far lower than the highest weren't climbed. No path was tried on which the atom stays behind in place of one of the sheet's, so a lower route may exist.", "lab_check": "The barriers are unchecked, as we found no measured one for a metal's passage through a known opening. Against related measurements, mostly on supported sheets or bulk crystals, r²SCAN+rVV10 missed two of our marks. Taking a top under the free atom's energy plus 0.3 eV as passable, it gave 4 of 5 reported outcomes (3 of them inferred with DFT's help), but not the only one that was blocked, Au at bilayer silica. For K on graphene it gave a binding 46% (0.46 eV) stronger, and a height just over 7% lower, than those on graphite, against marks of 25% and 7%. It met our marks on 6 bond lengths in graphene's holes (1.2% off on average; 4 are EXAFS fits of N-doped carbon powders) and on adatoms' sites and magnetism (5 of 6 right, but not Co's site).", "known_errors": "The search can miss a lower path or minimum. A second one, with other random starts and twice the effort, moved 5 of 58 random cases' barriers by over 0.1 eV: one down by 0.4 eV (53%), and four up by 8 to 14%. Another learned potential led DFT to a barrier over 0.1 eV lower in 2 of 27 (by 4 to 5%), and to such a deeper minimum in 1 of 28 (by 7% of its binding). Cells about twice as large moved 10 barriers by 0.05 eV on average (1.5% of their mean, but 45% of the smallest), and their binding energies by up to 7%, though the cases that depend most on the k-mesh weren't among them. In 4 cases VASP, on the same structures, differed by up to 0.02 eV in the barrier (at most 8%) and up to 0.13 eV in the binding energy (29% of that one).", "definitions": "A minimum counts if the guest has pulled none of the sheet's atoms from its place, or else only where no other was found. A landing is the lowest such one that an atom dropped from that side relaxed into, which can lie within the sheet, or at which the proposed paths stopped at over 2.8 Å from the middle on that side, if the way from there has the same top. A barrier is the path's top over that landing, so it leaves out the energy to get away again afterwards. The binding energy is the free atom's and the empty sheet's, less that of the deepest minimum that counts, which needn't lie on the path. A height is over the sheet's middle plane, as that lies about the atom. The solid metal is tetragonal In. An atom is out of its place if it has lost over half of its bonds or, except at a landing, if the guest has taken its site. Such exchanges weren't searched for, and can lie much deeper.", "empty_sheet": {"cell": "Ga32S32", "unstrained_lattice_constant_A": 3.577, "faces_are_alike": true, "widest_straight_channel_radius_to_the_nuclei_A": 2.06, "cell_moment_muB": {"r²SCAN+rVV10": 0.0, "HSE06+rVV10": 0.0, "rev-vdW-DF2": 0.0, "RPBE": 0.0}, "highest_filled_and_lowest_empty_level_from_the_upper_vacuum_eV": {"r²SCAN+rVV10": [-6.58, -3.68], "HSE06+rVV10": [-6.94, -3.62]}}, "free_atom_moment_muB": {"r²SCAN+rVV10": 1.0, "HSE06+rVV10": 1.0, "rev-vdW-DF2": 1.0, "RPBE": 1.0}, "energies": {"barrier_from_above_eV": {"r²SCAN+rVV10": 2.92, "HSE06+rVV10": 2.82, "rev-vdW-DF2": 3.3, "RPBE": 3.6}, "binding_energy_eV": {"r²SCAN+rVV10": 0.8, "HSE06+rVV10": 0.83, "rev-vdW-DF2": 0.93, "RPBE": 0.41}, "top_over_the_free_atom_eV": {"r²SCAN+rVV10": 2.12, "HSE06+rVV10": 1.98, "rev-vdW-DF2": 2.37, "RPBE": 3.19}, "deepest_minimum_over_the_solid_metal_eV": {"r²SCAN+rVV10": 1.85}, "top_over_the_solid_metal_eV": {"r²SCAN+rVV10": 4.76}}, "agreement": {"barrier_from_above": "The 4 functionals span 0.78 eV (27% of r²SCAN+rVV10's value), and agree on the sign.", "binding_energy": "The 4 functionals span 0.52 eV (65% of r²SCAN+rVV10's value), and agree on the sign.", "top_over_the_free_atom": "The 4 functionals span 1.21 eV (57% of r²SCAN+rVV10's value), and agree on the sign."}, "rates": {"about": "log₁₀ of the passages a second of an atom at the upper landing, by Arrhenius's law with an assumed, and not calculated, attempt frequency of 10¹³ per second. It leaves out getting away on the far side, and the atom's leaving by easier ways.", "at_100_C": {"r²SCAN+rVV10": -26.4, "HSE06+rVV10": -25.1, "rev-vdW-DF2": -31.6, "RPBE": -35.6, "spread_in_decades": 10.5}, "at_400_C": {"r²SCAN+rVV10": -8.9, "HSE06+rVV10": -8.1, "rev-vdW-DF2": -11.7, "RPBE": -14.0, "spread_in_decades": 5.8}}, "landing_from_above": {"height_A": 4.5, "nearest_neighbours_A": {"S": [2.96, 2.96, 3.01]}, "guest_hirshfeld_moment_muB": 0.17, "guest_bader_charge_e": 0.62, "largest_move_of_a_sheet_atom_A": 0.22, "cell_moment_muB": {"r²SCAN+rVV10": 1.0, "HSE06+rVV10": 1.0, "rev-vdW-DF2": 1.0, "RPBE": 1.0}, "highest_filled_and_lowest_empty_level_from_the_upper_vacuum_eV": {"r²SCAN+rVV10": [-3.68, -3.35], "HSE06+rVV10": [-3.71, -3.23]}}, "top_of_the_path": {"height_A": 0.0, "nearest_neighbours_A": {"S": [2.57, 2.57], "Ga": [2.65, 2.65, 2.79, 2.79]}, "guest_hirshfeld_moment_muB": 0.25, "guest_bader_charge_e": 0.46, "sheet_bonds_opened": ["Ga–S from 2.33 to 3.53 Å", "Ga–S from 2.33 to 3.52 Å"], "largest_move_of_a_sheet_atom_A": 1.06, "cell_moment_muB": {"r²SCAN+rVV10": 1.0, "HSE06+rVV10": 1.0, "rev-vdW-DF2": 1.0, "RPBE": 1.0}, "highest_filled_and_lowest_empty_level_from_the_upper_vacuum_eV": {"r²SCAN+rVV10": [-4.98, -4.46], "HSE06+rVV10": [-5.16, -4.39]}, "energy_of_bending_the_sheet_alone_eV": 3.89}, "path": {"about": "From above to below, in r²SCAN+rVV10, without the finer mesh. Energies count from the landing from above, and the images' include the smearing's entropy.", "steps": [{"minimum_eV": 0.0, "height_A": 4.5, "nearest_neighbours_A": {"S": [2.96, 2.96, 3.01]}}, {"hop": "climbed", "top_eV": 2.29, "images_height_A": [4.5, 4.52, 4.45, 4.16, 3.71, 3.1, 2.42], "images_eV": [0.0, 0.23, 0.81, 1.8, 2.09, 2.29, 2.13], "images_cell_moment_muB": [1.0, 1.0, 1.0, 1.0, 1.0, 1.0, 1.0]}, {"minimum_eV": 2.13, "height_A": 2.42, "nearest_neighbours_A": {"S": [2.31], "Ga": [2.58, 2.58]}}, {"hop": "climbed", "top_eV": 2.63, "images_height_A": [2.42, 1.99, 1.55, 1.23, 1.14, 1.03, 0.88], "images_eV": [2.13, 2.25, 2.47, 2.62, 2.63, 2.49, 2.4], "images_cell_moment_muB": [1.0, 1.0, 1.0, 1.0, 1.0, 1.0, 1.0]}, {"minimum_eV": 2.4, "height_A": 0.88, "nearest_neighbours_A": {"S": [2.48, 2.61], "Ga": [2.66, 2.67, 2.77]}}, {"hop": "climbed", "top_eV": 2.9, "images_height_A": [0.88, 1.21, 0.65, 0.0, -0.43, -0.92, -1.24, -0.88], "images_eV": [2.4, 2.55, 2.5, 2.9, 2.71, 2.41, 2.59, 2.4], "images_cell_moment_muB": [1.0, 1.0, 1.0, 1.0, 1.0, 1.0, 1.0, 1.0], "its_dips_relaxed": [{"minimum_eV": 2.4, "height_A": 0.89, "nearest_neighbours_A": {"S": [2.48, 2.61], "Ga": [2.66, 2.67, 2.78]}}, {"minimum_eV": 2.4, "height_A": -0.88, "nearest_neighbours_A": {"S": [2.48, 2.61], "Ga": [2.66, 2.67, 2.78]}}]}, {"minimum_eV": 2.4, "height_A": -0.88, "nearest_neighbours_A": {"S": [2.48, 2.61], "Ga": [2.66, 2.67, 2.77]}}, {"hop": "a copy of another by symmetry", "top_eV": 2.63, "images_height_A": [-0.88, -1.03, -1.14, -1.23, -1.55, -1.99, -2.42], "images_eV": [2.4, 2.49, 2.63, 2.62, 2.47, 2.25, 2.13], "images_cell_moment_muB": [1.0, 1.0, 1.0, 1.0, 1.0, 1.0, 1.0]}, {"minimum_eV": 2.13, "height_A": -2.42, "nearest_neighbours_A": {"S": [2.31], "Ga": [2.58, 2.58]}}, {"hop": "a copy of another by symmetry", "top_eV": 2.29, "images_height_A": [-2.42, -3.1, -3.71, -4.16, -4.45, -4.52, -4.5], "images_eV": [2.13, 2.29, 2.09, 1.8, 0.81, 0.23, 0.0], "images_cell_moment_muB": [1.0, 1.0, 1.0, 1.0, 1.0, 1.0, 1.0]}, {"minimum_eV": 0.0, "height_A": -4.5, "nearest_neighbours_A": {"S": [2.96, 2.96, 3.01]}}], "higher_paths_tops_eV": [3.22, 3.22]}, "structures": {"about": "Cartesian positions in Å, from r²SCAN+rVV10, of the guest and of 24 of the sheet's atoms about its way.", "cell": [[14.308, 0.0, 0.0], [-7.154, 12.391, 0.0], [0.0, 0.0, 19.0]], "empty": ["Ga 0.00 2.07 1.22", "Ga 0.00 2.07 -1.22", "S 1.79 1.03 2.29", "S 1.79 1.03 -2.29", "Ga 1.79 -1.03 1.22", "Ga 1.79 -1.03 -1.22", "S 3.58 -2.07 2.29", "S 3.58 -2.07 -2.29", "Ga -3.58 -4.13 1.22", "Ga -3.58 -4.13 -1.22", "S -1.79 -5.16 2.29", "S -1.79 -5.16 -2.29", "S -3.58 -2.07 2.29", "S -3.58 -2.07 -2.29", "Ga -3.58 2.07 1.22", "Ga -3.58 2.07 -1.22", "S -1.79 1.03 2.29", "S -1.79 1.03 -2.29", "Ga 0.00 -4.13 1.22", "Ga 0.00 -4.13 -1.22", "Ga -1.79 -1.03 1.22", "Ga -1.79 -1.03 -1.22", "S 0.00 -2.07 2.29", "S 0.00 -2.06 -2.29"], "landing_from_above": ["In -0.25 -0.14 4.50", "Ga 0.04 2.06 1.23", "Ga 0.07 2.07 -1.21", "S 1.68 0.97 2.47", "S 1.85 1.07 -2.30", "Ga 1.81 -1.00 1.23", "Ga 1.82 -0.97 -1.21", "S 3.57 -2.06 2.30", "S 3.58 -2.07 -2.27", "Ga -3.59 -4.14 1.22", "Ga -3.57 -4.12 -1.22", "S -1.81 -5.19 2.29", "S -1.77 -5.14 -2.29", "S -3.58 -2.07 2.31", "S -3.57 -2.06 -2.31", "Ga -3.63 2.08 1.22", "Ga -3.56 2.07 -1.22", "S -1.80 1.02 2.26", "S -1.75 1.05 -2.27", "Ga -0.02 -4.18 1.22", "Ga 0.01 -4.11 -1.22", "Ga -1.83 -1.06 1.17", "Ga -1.79 -1.03 -1.26", "S -0.02 -2.07 2.26", "S 0.03 -2.04 -2.27"], "top_of_the_path": ["In -1.10 -2.24 0.00", "Ga 0.01 2.01 1.22", "Ga 0.01 2.01 -1.22", "S 1.79 0.98 2.29", "S 1.79 0.98 -2.29", "Ga 1.91 -1.09 1.22", "Ga 1.91 -1.09 -1.22", "S 3.66 -2.12 2.33", "S 3.66 -2.12 -2.33", "Ga -3.48 -4.10 1.21", "Ga -3.48 -4.10 -1.21", "S -1.73 -5.20 2.30", "S -1.73 -5.20 -2.30", "S -3.72 -2.05 2.37", "S -3.72 -2.05 -2.37", "Ga -3.61 2.21 1.22", "Ga -3.61 2.21 -1.22", "S -1.83 1.19 2.41", "S -1.83 1.19 -2.41", "Ga 0.19 -4.37 1.27", "Ga 0.19 -4.36 -1.27", "Ga -2.67 -0.46 1.16", "Ga -2.67 -0.46 -1.17", "S 0.19 -2.22 2.22", "S 0.19 -2.22 -2.22"]}, "run_times": ["relaxation with r²SCAN+rVV10 in our DFT code (4 atoms): 8 s on 8 vCPUs (AMD EPYC).", "starting structures, relaxed by the learned potential PET-MAD-S 1.6 (64 atoms): 28 s on 4 vCPUs (AMD EPYC).", "r²SCAN+rVV10 relaxations in our DFT code, with searches for lower electronic states, 13 runs (64 to 65 atoms): 24 to 945 s each on 16 vCPUs (AMD EPYC, AMD EPYC 9755, Intel Xeon).", "a search for resting places and paths, by the learned potential PET-MAD-S 1.6 (65 atoms): 974 s on 8 vCPUs (Intel Xeon).", "r²SCAN+rVV10 climbing elastic band in our DFT code, with a search for lower electronic states at its top, 9 runs (65 atoms): 482 to 2,350 s each on 16 vCPUs (AMD EPYC, Intel Xeon).", "single points in our DFT code, with searches for lower electronic states, by r²SCAN+rVV10, rev-vdW-DF2, RPBE, 4 runs (1 to 65 atoms): 168 to 796 s each on 16 vCPUs (AMD EPYC).", "HSE06+rVV10 single point in our DFT code, started from r²SCAN+rVV10's, with searches for lower electronic states, 2 runs (65 atoms): 274 to 712 s each on 16 vCPUs (AMD EPYC, Intel Xeon).", "single points in our DFT code, with searches for lower electronic states, by r²SCAN+rVV10 (64 atoms): 34 s on 16 vCPUs (AMD EPYC).", "HSE06+rVV10 single point in our DFT code, started from r²SCAN+rVV10's, with searches for lower electronic states, 2 runs (1 to 64 atoms): 24 to 35 s each on one H200.", "r²SCAN+rVV10 relaxation of the solid metal in our DFT code (1 atoms): 25 s on 8 vCPUs (AMD EPYC)."]}